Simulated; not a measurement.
{"formula": "BiS2", "space_group": "P2_1", "property": "band gap", "method": {"name": "HSE06, without phonons or spin–orbit coupling, but for the values that name the coupling", "program": "dft", "known_error": "In our tests on 56 compounds of Tl, Pb or Bi, HSE06 without spin–orbit coupling missed the measured gap by 0.5 eV on average, and was usually too wide."}, "notes": ["HSE06's band edges were sought on its k-mesh, at points where the ground state's bands lie at or near their edges, and where its own levels pointed to a narrower gap. So a place that symmetry doesn't fix is usually taken from those bands, and is only rough.", "The change that spin–orbit coupling makes to the gap is from HSE06 made self-consistent with it.", "In our tests on 16 gaps under 4 eV, HSE06 with the coupling was 0.2 eV narrower than measured on average, and it can be 1 eV narrower in an ionic crystal.", "Coordinates of k are in the reciprocal axes of the conventional cell."], "caution": "The crystal's structure or ground state is in some doubt; see the notes after the results.", "structure": {"cell": {"a": 4.028, "b": 10.156, "c": 7.313, "beta": 106.03}, "sites": [["Bi", "2a", 0.0583, 0, 0.1192], ["Bi", "2a", 0.2796, 0.7647, 0.5584], ["S", "2a", 0.0838, 0.2538, 0.1693], ["S", "2a", 0.2958, 0.509, 0.591], ["S", "2a", 0.37, 0.2277, 0.7403], ["S", "2a", 0.4186, 0.0368, 0.8396]], "relaxed_in": "r²SCAN+rVV10", "starting_structure": "a guess, made by putting other elements into another crystal's structure, and relaxing or resizing it with learned potentials"}, "values": {"band_gap_eV": 1.52, "gap_type": "indirect, but nearly direct", "valence_top_at": "near k = (0.41, 0, −0.2)", "conduction_bottom_at": "near k = (0.38, 0, −0.19)", "least_direct_gap_eV": 1.53, "least_direct_gap_at": "near k = (0.41, 0, −0.2)", "band_gap_with_spin_orbit_eV": 0.96, "gap_type_with_spin_orbit": "indirect", "least_direct_gap_with_spin_orbit_eV": 1.03}, "measured": ["Measured on BiS2 (monoclinic high-pressure phase, C2/m): band gap 1.1 eV (powder, UV-Vis-NIR spectroscopy).", "Measured on BiS2 (C2/m): optical gap 1.1 eV (at an unstated temperature, by UV-Vis-NIR spectroscopy)."], "ground_state": {"method": "r²SCAN+rVV10", "program": "dft", "energy_above_hull_meV_per_atom": 22, "band_gap_eV": 1.15, "band_gap_with_spin_orbit_eV": 0.67, "magnetic_order": "none"}, "notes_on_the_results": {"notes": ["At their nearest, the two edges' k-points lie 0.04 Å⁻¹ apart.", "The remaining notes are on the crystal's structure and ground state.", "The crystal's structure is within 0.1 Å of space group Cmc2_1.", "Another structure of this formula, one from the Materials Project in space group C2/m, lies 11 meV per atom below the crystal."]}, "run_times": {"this_property": ["HSE06 single point with band energies, 2 runs (12 atoms): 21 s (20 k-points, bands at 3 k-points) and 40 s (56 k-points, bands at 6 k-points) on 16 vCPUs (AMD EPYC).", "HSE06+SOC single point with band energies (12 atoms, 20 k-points, bands at 3 k-points): 2.5 min on 16 vCPUs (AMD EPYC).", "Together these used 57 vCPU-minutes."]}}